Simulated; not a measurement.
{"formula": "CoGaGe", "space_group": "P4/nmm", "property": "Raman spectrum", "method": {"name": "harmonic modes at Γ, from force constants by displacements in r²SCAN", "program": "The DFT code, with our own scripts for the modes and their symmetries", "known_error": "In our tests on 8 metals, half of 23 measured Raman lines were met within 2.1%, but three were 13 to 15% off."}, "notes": ["Only a few kinds of bond are examined in naming a mode's motion, so it may also stretch others.", "The lines' areas aren't calculated.", "Scattering by magnons is left out.", "The k-points can move a metal's low modes far: in our tests a denser mesh raised one by half in one metal, and made a large imaginary one real in another.", "The remaining notes are on the crystal's structure and ground state.", "r²SCAN can give a metal moments that are too large, or that the real one lacks, and can choose the wrong order."], "caution": "Some of these results are doubtful; see the notes after them.", "structure": {"origin_choice": 2, "cell": {"a": 3.959, "c": 5.433}, "sites": [["Co", "2a", 0.75, 0.25, 0], ["Ga", "2c", 0.25, 0.25, 0.279], ["Ge", "2c", 0.25, 0.25, 0.7369]], "relaxed_in": "r²SCAN", "starting_structure": "a guess, made by putting other elements into another crystal's structure, and relaxing or resizing it with learned potentials"}, "values": {"lines_allowed_by_symmetry": 6, "strongest_line_cm-1": null, "strongest_line_percent_of_area": null, "strongest_line_efficiency_1e-9_per_cm_per_sr": null, "total_efficiency_1e-9_per_cm_per_sr": null, "lines": [{"frequency_cm-1": 114, "symmetry": "Eg", "kinetic_energy_and_motion": "Ga 67%, Ge 33%"}, {"frequency_cm-1": 146, "symmetry": "A1g", "kinetic_energy_and_motion": "Ga 57%, Ge 43%"}, {"frequency_cm-1": 148, "symmetry": "Eg", "kinetic_energy_and_motion": "Ge 50%, Co 28%, Ga 21%; stretches Ga–Ge"}, {"frequency_cm-1": 167, "symmetry": "B1g", "kinetic_energy_and_motion": "Co 100%; stretches Co–Ge"}, {"frequency_cm-1": 265, "symmetry": "Eg", "kinetic_energy_and_motion": "Co 71%, Ge 17%; stretches Co–Ge"}, {"frequency_cm-1": 281, "symmetry": "A1g", "kinetic_energy_and_motion": "Ge 57%, Ga 43%; stretches Ga–Ge"}], "optical_modes_by_where_symmetry_allows_them": {"Raman": "2A1g + B1g + 3Eg", "infrared": "2A2u + 2Eu"}}, "ground_state": {"method": "r²SCAN", "program": "dft", "energy_above_hull_meV_per_atom": 0, "magnetic_order": "antiferromagnetic", "kind_of_order_is_decided_in_this_method": false}, "notes_on_the_results": {"notes": ["In r²SCAN the crystal has no gap, so any laser would be in resonance.", "A separate calculation of its harmonic spectrum, by frozen waves, found no imaginary mode at its own wavevectors.", "The remaining notes are on the crystal's structure and ground state.", "Learned potentials relaxed some other structures of this formula and put them higher, and DFT didn't calculate them, so one may still be lower.", "The magnetic order is undecided, since the lowest states are too close to rank with confidence."]}, "run_times": {"this_property": ["r²SCAN finite-difference Γ-point phonons with their ground state (12 atoms, 486 k-points, spin-polarised): 9.1 min on 16 vCPUs (AMD EPYC)."]}}